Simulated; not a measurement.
{"formula": "Rb4Sc3PaSe8", "space_group": "R-3m", "property": "magnetic ground state among collinear orders", "method": {"name": "r²SCAN+rVV10", "program": "dft", "known_error": "On compounds of Ce, Yb and the actinides in our tests, it told rightly whether a magnet has a net moment or is an antiferromagnet in 29 of 41, and gave moments to 30 of 43 that have no magnetic order. Its competing phases and elements may have used any of our builds. Put on one zero, their energies agreed within 0.13 meV per atom in nine of ten, but about one magnetic run in fifty ended in another state."}, "notes": ["The moments are spins alone, and a site's is that within a sphere whose radius is about 0.4 of its atom's shortest bond.", "The values with spin–orbit coupling rest on a further run, with no atom moved and the spins started along c. All the others leave it out.", "The polarisation is averaged over about 0.1 eV.", "Few compounds of Pa have been made, so a missing competing phase is likelier than usual.", "A partly filled 5f shell has several states in r²SCAN, and a calculation can end in one that is up to 0.1 eV per atom above the lowest, with another gap and another ranking of the magnetic orders.", "The moments on protactinium are the spins alone, without the orbital moment, which opposes the spin and is usually as large or larger. The real moments on protactinium, and their order, may be quite different, or they may vanish.", "r²SCAN+rVV10 can give a metal moments that are too large, or that the real one lacks, and can choose the wrong order."], "caution": "Some of these results are doubtful; see the notes after them.", "values": {"magnetic_order": "ferromagnetic", "kind_of_order_is_decided_in_this_method": false, "net_moment_μB_per_formula_unit": 1.76, "magnetisation_T": 0.046, "site_moments_μB": {"Sc": [0.12, 0.08], "Pa": 1.09}, "spin_polarisation_at_fermi_level_percent": 71, "with_spin_orbit": {"sizes_of_spin_moments_μB": {"Pa": 0.98}, "net_spin_moment_μB_per_formula_unit": 1.62}, "without_it_on_the_same_k_points": {"sizes_of_spin_moments_μB": {"Pa": 1.1}, "net_spin_moment_μB_per_formula_unit": 1.74}, "list_of_orders_from_another_structure_or_filling": [{"order": "spins opposed in 2/3 of the Pa–Pa pairs at 8.10 Å and 1/3 at 9.19 Å", "energy_meV_per_magnetic_atom": -102}, {"order": "parallel spins", "energy_meV_per_magnetic_atom": 0}, {"order": "spins opposed in none of the Pa–Pa pairs at 8.10 Å and all at 9.19 Å", "energy_meV_per_magnetic_atom": 1.2}, {"order": "spins opposed in 2/3 of the Pa–Pa pairs at 8.10 Å and 2/3 at 9.19 Å", "energy_meV_per_magnetic_atom": 15.9}]}, "structure": {"cell": {"a": 8.122, "c": 23.663}, "sites": [["Rb", "3a", 0, 0, 0], ["Rb", "9e", 0.5, 0, 0], ["Sc", "9d", 0.5, 0, 0.5], ["Pa", "3b", 0, 0, 0.5], ["Se", "6c", 0, 0, 0.229], ["Se", "18h", 0.1609, 0.8391, 0.102]], "relaxed_in": "r²SCAN+rVV10", "starting_structure": "a calculated one from the Alexandria database"}, "ground_state": {"method": "r²SCAN+rVV10", "program": "dft", "energy_above_hull_meV_per_atom": 20}, "notes_on_the_results": {"notes": ["By their coarse meshes of k-points, the list's energies can be several meV off.", "The magnetic order is undecided, since an order that lay near or below parallel spins in rougher runs has no final run on this structure. The values are for the lowest that has one.", "This is the lowest state found from seven collinear starts. The list's distances and energies, per Pa, are from rougher runs with fewer k-points, on the structure to which parallel spins first relaxed. With the two compared states relaxed and with the full k-points, the best other state lies 7.6 meV per Pa higher. The list leaves out the state without moments, which lies at +482.", "Parallel spins gain 109 meV per Pa on leaving the crystal's symmetry, under which the electrons share a degenerate level's orbitals equally. That comes from filling some of those orbitals rather than others, together with the distortion, and mostly from the filling if the atoms hardly move.", "Spin–orbit coupling, which the search of orders leaves out, splits an f shell's levels by itself, so the real crystal may gain nothing by distorting.", "Another order, which lay 1.2 meV per Pa above parallel spins in the rougher runs, has no final run on this state's structure. So their lead may be smaller.", "The list is from before parallel spins gained 109 meV per Pa, so its differences hold much of that gain, and aren't couplings of the spins.", "The ground state's Fermi level lies about 0.6 eV above a gap of about 1.7 eV, with 2 electrons between them for every 16 atoms. It isn't a half-metal: the minority spin has a gap of 2.09 eV, but the Fermi level lies 0.13 eV above it. r²SCAN puts the filled 5f levels of protactinium too high and the empty ones too low, which can close a gap, and then makes its magnetic order and spin polarisation unreliable."]}}